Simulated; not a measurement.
{"material": "amorphous Dy₀.₇Hf₀.₃O₁.₆₅ on GaN", "family": "amorphous insulators on GaN and silicon carbide", "design": {"channel": "GaN", "host": "Dy", "guest": "Hf", "share": 0.3, "nitrogen": 0}, "what": "one cell of amorphous Dy₀.₇Hf₀.₃O₁.₆₅", "formula": "Dy26Hf11O61", "method": "Quenched from the melt with the learned potential PET-MAD, which also gave the vibrations, and relaxed with its cell in r²SCAN (our DFT code). The gap with vibrations is from one snapshot, so its difference from the gap at rest is noisy. A gap is at Γ. It passes over one filled level for every 20 anions, and up to as many empty ones that are spread over fewer than ten atoms. The optical permittivity is from r²SCAN in VASP.", "check_against_measurements": {"summary": "Barriers for holes were compared with 18 photoemission values from three groups, mostly of simple oxides on GaN. A change of insulator within one group's values was 0.63 eV off, against 1.03 eV for predicting no change, but among the metal oxides alone it was hardly better than predicting no change. Barriers for electrons failed the same check (1.6 eV off, no better than no change), and oxynitrides, the interface's own dipole and the other properties are unchecked.", "properties": {"barrier for holes": {"bar": "missed, with an error in a change of 0.63 eV, where 0.5 was allowed and predicting no change gives 1.03", "least_change_taken_as_resolved": "0.65 eV"}}, "failed": {"barrier for electrons": "an error in a change of 1.63 eV, against a bar of 0.50 and 1.60 for predicting no change"}}, "known_limit": "Against 12 measured cases on GaN and SiC, ten of this method's conduction edges were within about 0.8 eV, as often high as low. MgO's was about 3 eV too low, and that of an oxide of Al and Ti 1.5 eV too high. So a change in the barrier for electrons between insulators was no better than predicting none. Where our DFT code holds a lanthanide's 4f shell in the core, it uses pslibrary's PAW files with an added f projector. That projector was set by agreement with VASP, so a repeat in VASP isn't wholly independent.", "caveats": ["The learned potential treated Dy as Y. DFT has Dy with its 4f shell in the core, so the edges leave out any 4f levels.", "By our own rule, a cell is partly crystallised if its cations' strongest Bragg peak is over half a perfect crystal's. Glassy ones have 0.15 to 0.4 of it, and some lie between.", "The hybrid's gaps of these glasses can miss those of real films by about 2 eV either way. Silica's is 9.9 eV against a measured 8.9 (Afanas'ev and Stesmans, 2000), and MgO's barriers on GaN are 2.3 eV for holes and 0.1 for electrons, against a measured 1.2 and 2.8 (Supardan and colleagues, 2019)."], "quench_ps": 13.8, "partly_crystallised": false, "density_g_cm3": 8.609, "optical_permittivity_zz": 3.941, "gap_ev": {"r2scan": 4.381, "hse06": 5.378, "dielectric_dependent_pbe0": 6.15, "dielectric_dependent_pbe0_with_vibrations": 6.002}, "cations": {"Dy": {"anions_around": 6.538, "median_bond_angstrom": 2.301}, "Hf": {"anions_around": 5.909, "median_bond_angstrom": 2.089}}, "largest_force_left_ev_angstrom": 0.013, "structure_from_learned_potential": {"lattice_angstrom": [[11.199, 0.0, 0.0], [0.0, 11.199, 0.0], [0.0, 0.0, 11.199]], "sites_fractional": [["Dy", 0.9613, 0.0608, 0.3885], ["O", 0.955, 0.8632, 0.8503], ["O", 0.8351, 0.6744, 0.2507], ["Hf", 0.357, 0.348, 0.9186], ["Dy", 0.1967, 0.8247, 0.5298], ["Dy", 0.3743, 0.0093, 0.0888], ["Hf", 0.5583, 0.155, 0.8958], ["Dy", 0.8087, 0.8774, 0.2062], ["O", 0.274, 0.6867, 0.6666], ["O", 0.1385, 0.0258, 0.4776], ["O", 0.611, 0.5548, 0.1917], ["Dy", 0.7141, 0.4723, 0.5861], ["O", 0.1469, 0.1011, 0.8228], ["O", 0.2271, 0.6475, 0.1359], ["O", 0.5495, 0.5203, 0.4355], ["Hf", 0.4242, 0.3875, 0.3742], ["Dy", 0.4276, 0.6319, 0.5614], ["O", 0.8254, 0.3181, 0.7084], ["Dy", 0.93, 0.372, 0.3339], ["Hf", 0.6777, 0.618, 0.3482], ["O", 0.7687, 0.5639, 0.7534], ["O", 0.109, 0.2531, 0.6255], ["O", 0.9935, 0.9124, 0.1446], ["O", 0.3749, 0.4948, 0.2455], ["Hf", 0.7555, 0.1698, 0.6188], ["Dy", 0.9958, 0.2067, 0.7817], ["O", 0.0256, 0.743, 0.5995], ["O", 0.2059, 0.3664, 0.008], ["Dy", 0.4337, 0.6327, 0.1183], ["Dy", 0.6446, 0.1403, 0.3526], ["Dy", 0.724, 0.8519, 0.5381], ["O", 0.9106, 0.0882, 0.9335], ["Hf", 0.5881, 0.8336, 0.9551], ["O", 0.0099, 0.206, 0.2434], ["Dy", 0.7906, 0.5657, 0.0932], ["Dy", 0.1572, 0.8229, 0.191], ["O", 0.5284, 0.4954, 0.6712], ["Dy", 0.1099, 0.535, 0.0197], ["O", 0.5304, 0.3258, 0.8349], ["O", 0.8, 0.3694, 0.1772], ["Dy", 0.596, 0.3615, 0.1128], ["O", 0.3076, 0.3732, 0.7473], ["O", 0.7372, 0.9191, 0.0071], ["O", 0.431, 0.147, 0.7279], ["O", 0.7146, 0.4386, 0.9583], ["Hf", 0.4634, 0.3146, 0.6567], ["Dy", 0.3054, 0.1005, 0.376], ["O", 0.2457, 0.8767, 0.9917], ["O", 0.7977, 0.4877, 0.4059], ["O", 0.4866, 0.8286, 0.1097], ["O", 0.6223, 0.2907, 0.57], ["O", 0.9533, 0.3179, 0.9493], ["Dy", 0.9431, 0.6697, 0.4391], ["O", 0.0166, 0.4828, 0.7526], ["Dy", 0.0815, 0.9872, 0.9664], ["Dy", 0.153, 0.4373, 0.618], ["O", 0.2795, 0.2781, 0.2869], ["O", 0.0507, 0.4955, 0.4494], ["O", 0.7916, 0.0707, 0.2441], ["O", 0.307, 0.4815, 0.4881], ["O", 0.1059, 0.7365, 0.3573], ["O", 0.4863, 0.0535, 0.2821], ["O", 0.4522, 0.7188, 0.8711], ["O", 0.754, 0.6667, 0.5202], ["O", 0.4175, 0.2089, 0.0128], ["Dy", 0.2398, 0.1065, 0.6564], ["O", 0.8736, 0.888, 0.4074], ["Dy", 0.4617, 0.8693, 0.3661], ["Dy", 0.589, 0.5489, 0.8521], ["O", 0.6453, 0.7992, 0.3378], ["Dy", 0.9813, 0.6843, 0.7784], ["O", 0.8417, 0.2036, 0.457], ["Dy", 0.8519, 0.1971, 0.089], ["O", 0.6579, 0.6744, 0.9899], ["O", 0.6491, 0.0402, 0.5323], ["O", 0.2883, 0.9148, 0.7207], ["Hf", 0.1598, 0.2707, 0.1601], ["O", 0.6719, 0.864, 0.7715], ["O", 0.3819, 0.2506, 0.5055], ["Hf", 0.813, 0.967, 0.839], ["O", 0.5578, 0.3015, 0.2921], ["O", 0.929, 0.5794, 0.9596], ["O", 0.4883, 0.9869, 0.9126], ["O", 0.1506, 0.6702, 0.8803], ["O", 0.3368, 0.7235, 0.4079], ["O", 0.6629, 0.1938, 0.0336], ["O", 0.5309, 0.8042, 0.5581], ["Dy", 0.494, 0.9599, 0.6758], ["O", 0.6793, 0.104, 0.7778], ["O", 0.0769, 0.4417, 0.2016], ["Dy", 0.2043, 0.5625, 0.3279], ["O", 0.192, 0.1084, 0.0938], ["O", 0.8839, 0.0575, 0.6831], ["Hf", 0.2865, 0.774, 0.8317], ["O", 0.375, 0.9833, 0.5131], ["O", 0.2896, 0.9375, 0.2605], ["Hf", 0.8639, 0.4372, 0.8481], ["O", 0.4493, 0.4807, 0.9934]]}, "structure_after_r2scan": {"lattice_angstrom": [[11.261, -0.75, -0.09], [-0.75, 11.192, -0.067], [-0.09, -0.067, 11.014]], "sites_fractional": [["Dy", 0.9867, 0.098, 0.4663], ["O", 0.9324, 0.8556, 0.8328], ["O", 0.8491, 0.6846, 0.2521], ["Hf", 0.3284, 0.3007, 0.9181], ["Dy", 0.2151, 0.8309, 0.5105], ["Dy", 0.375, 0.0067, 0.0997], ["Hf", 0.543, 0.1477, 0.8766], ["Dy", 0.8321, 0.8931, 0.2269], ["O", 0.3516, 0.7797, 0.6707], ["O", 0.1577, 0.0242, 0.4887], ["O", 0.6262, 0.5543, 0.1735], ["Dy", 0.709, 0.4976, 0.5798], ["O", 0.1941, 0.1538, 0.8571], ["O", 0.2215, 0.6415, 0.1305], ["O", 0.5524, 0.5323, 0.4376], ["Hf", 0.4145, 0.3947, 0.3731], ["Dy", 0.4362, 0.646, 0.56], ["O", 0.846, 0.284, 0.7479], ["Dy", 0.9164, 0.363, 0.3261], ["Hf", 0.6872, 0.624, 0.3344], ["O", 0.8303, 0.5491, 0.7312], ["O", 0.0879, 0.224, 0.6254], ["O", 0.9859, 0.8828, 0.1038], ["O", 0.3675, 0.5045, 0.2508], ["Hf", 0.7518, 0.1776, 0.6212], ["Dy", 0.0335, 0.2479, 0.8302], ["O", 0.0627, 0.7162, 0.5991], ["O", 0.1851, 0.3392, 0.0056], ["Dy", 0.4137, 0.6307, 0.1081], ["Dy", 0.6548, 0.1675, 0.3383], ["Dy", 0.7438, 0.874, 0.5245], ["O", 0.9339, 0.0903, 0.9155], ["Hf", 0.5799, 0.845, 0.9547], ["O", 0.0029, 0.1908, 0.277], ["Dy", 0.7951, 0.6266, 0.0656], ["Dy", 0.1415, 0.8095, 0.1774], ["O", 0.5318, 0.5084, 0.6763], ["Dy", 0.1068, 0.5101, 0.0062], ["O", 0.5184, 0.3252, 0.8415], ["O", 0.7612, 0.3038, 0.205], ["Dy", 0.5966, 0.3546, 0.108], ["O", 0.3037, 0.3536, 0.7422], ["O", 0.7289, 0.962, 0.9905], ["O", 0.4297, 0.1394, 0.7186], ["O", 0.7106, 0.4646, 0.9591], ["Hf", 0.465, 0.32, 0.6604], ["Dy", 0.3178, 0.0972, 0.3736], ["O", 0.2387, 0.8777, 0.0053], ["O", 0.7969, 0.4926, 0.4007], ["O", 0.4885, 0.8347, 0.1198], ["O", 0.6324, 0.3024, 0.5938], ["O", 0.9389, 0.3313, 0.9871], ["Dy", 0.9511, 0.6501, 0.4452], ["O", 0.0489, 0.4461, 0.7908], ["Dy", 0.0904, 0.9818, 0.9456], ["Dy", 0.1456, 0.4177, 0.6149], ["O", 0.2662, 0.2758, 0.3017], ["O", 0.0462, 0.4812, 0.4562], ["O", 0.7566, 0.0581, 0.2317], ["O", 0.3018, 0.4847, 0.4981], ["O", 0.1084, 0.7243, 0.352], ["O", 0.4853, 0.0603, 0.2736], ["O", 0.4348, 0.7038, 0.9044], ["O", 0.7697, 0.6865, 0.5138], ["O", 0.4241, 0.1902, 0.0148], ["Dy", 0.2353, 0.1007, 0.6698], ["O", 0.9002, 0.9217, 0.4078], ["Dy", 0.4786, 0.8724, 0.3468], ["Dy", 0.5557, 0.5441, 0.8703], ["O", 0.6621, 0.7997, 0.3204], ["Dy", 0.993, 0.6863, 0.7767], ["O", 0.8393, 0.2264, 0.4645], ["Dy", 0.8225, 0.1621, 0.0745], ["O", 0.6623, 0.6996, 0.9682], ["O", 0.643, 0.0482, 0.5115], ["O", 0.1961, 0.9242, 0.7623], ["Hf", 0.1428, 0.2553, 0.1766], ["O", 0.6561, 0.857, 0.7688], ["O", 0.3802, 0.2546, 0.5085], ["Hf", 0.8106, 0.9653, 0.8202], ["O", 0.5303, 0.3068, 0.29], ["O", 0.9416, 0.5821, 0.9595], ["O", 0.4632, 0.9661, 0.8952], ["O", 0.1664, 0.6664, 0.8653], ["O", 0.3427, 0.7205, 0.406], ["O", 0.6666, 0.2123, 0.9946], ["O", 0.5521, 0.8115, 0.5283], ["Dy", 0.5066, 0.9523, 0.6539], ["O", 0.6617, 0.0894, 0.7636], ["O", 0.0771, 0.4273, 0.2036], ["Dy", 0.2022, 0.5601, 0.3295], ["O", 0.1881, 0.0999, 0.1114], ["O", 0.8557, 0.0316, 0.643], ["Hf", 0.2912, 0.7994, 0.8442], ["O", 0.3802, 0.974, 0.507], ["O", 0.2839, 0.9231, 0.2667], ["Hf", 0.8549, 0.4266, 0.8632], ["O", 0.4239, 0.4599, 0.9975]]}, "run_times": ["r²SCAN and HSE06 on the channel's crystal in our DFT code (4 atoms): 11 s on 16 vCPUs (Intel Xeon).", "melt, quench and vibrations of the glass with PET-MAD, 6 runs (98 atoms): 1,525 to 2,389 s each on 4 vCPUs (AMD EPYC).", "r²SCAN relaxation of the glass in our DFT code, 6 runs (98 atoms): 122 to 829 s each on 16 vCPUs (AMD EPYC).", "levels of the glass in our DFT code, once with HSE06 and twice with dielectric-dependent PBE0, 6 runs (98 atoms): 315 to 816 s each on 16 vCPUs (AMD EPYC, Intel Xeon).", "melt and quench of the insulator on the channel with PET-MAD, 10 runs (283 atoms): 979 to 1,652 s each on 16 vCPUs (AMD EPYC, Intel Xeon).", "r²SCAN relaxation of the stack in our DFT code, 10 runs (373 atoms): 483 to 778 s each on 16 vCPUs (Intel Xeon)."]}